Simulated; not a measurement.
{"formula": "LaMg3Co8", "space_group": "R3m", "property": "orbital make-up of the electronic states", "method": {"name": "r²SCAN, with Löwdin's projections of the states", "program": "our DFT code", "known_error": "In our tests on 61 crystals, our DFT code and VASP agreed within 0.05 eV on a centre and 1 point on a share nine times in ten, but another choice of orbitals often changes a share by 10 to 60% of itself, and typically moves a centre by 0.1 eV, or by 0.3 for an early metal's d and 0.7 for a metal's p."}, "notes": ["Our DFT code projects the states on free atoms' orbitals, made orthogonal by Löwdin's method, and our own script averages over energy, so counts and shares are approximate.", "A shell's centre is the mean energy of the middle 80% of its filled states, over all its element's atoms, and its marks are the means around their 10% and 90% points. Its count includes its share of the bonds, so a formally empty shell has one too.", "Energies are from the Fermi level, and states are counted down to −12 eV, or −17 for La 5d. A shell may have gaps between its marks, so its centre is a mean and needn't be a level. Weight in a distant band can pull a mark far out, and the centre too.", "Densities of states are of both spins, and are converged to about 5%, except beside narrow peaks and in dips. Those at the Fermi level are averaged over about 0.1 eV, so beside a steep edge they take in its tail.", "The rest of the states lies in shells that aren't named, such as most elements' outer s, or in no orbital, as between the atoms. Most metals' empty p shells aren't projected on, so their neighbours' counts and shares take in part of that weight.", "The d shell of La is wide enough to take in part of the neighbours' states, so its weight in the filled states and at the Fermi level can be too high.", "The f shell of La is empty in the free atom, so its count is mixed in from other states, and its weight in the filled states and at the Fermi level depends much on the projection.", "The remaining notes are on the crystal's structure and ground state.", "r²SCAN puts the magnetic metals Cr, Fe and Co too low in energy beside many of their compounds, so one that has been made can seem unstable, most of all where that element is among its competing phases.", "r²SCAN can give a metal moments that are too large, or that the real one lacks, and can choose the wrong order."], "values": {"filled_shells": {"La 5d": {"electrons_per_atom": 3.1, "centre_eV": -2.59, "lower_mark_eV": -4.7, "upper_mark_eV": -0.6}, "La 4f": {"electrons_per_atom": 0.3, "centre_eV": -1.62, "lower_mark_eV": -3.5, "upper_mark_eV": -0.3}, "Co 3d": {"electrons_per_atom": 7.8, "centre_eV": -2.47, "lower_mark_eV": -4.1, "upper_mark_eV": -0.8}}, "states_at_the_fermi_level_per_eV_per_atom": 0.8, "mean_states_per_eV_per_atom_in_ranges_from_the_fermi_level": {"−1.5 to 0 eV": 0.96, "−0.3 to 0 eV": 0.82, "0 to 0.3 eV": 0.73, "0 to 1.5 eV": 0.87}, "shares_at_the_fermi_level_percent": {"Co 3d": 78, "La 5d": 5, "La 4f": 1, "the rest": 17}, "states_at_the_fermi_level_per_eV_per_atom_of_its_element": {"La 5d": 0.43, "La 4f": 0.11, "Co 3d": 0.93}}, "structure": {"cell": {"a": 4.917, "c": 24.688}, "sites": [["La", "3a", 0, 0, 0], ["Mg", "3a", 0, 0, 0.1298], ["Mg", "3a", 0, 0, 0.5001], ["Mg", "3a", 0, 0, 0.6168], ["Co", "3a", 0, 0, 0.3141], ["Co", "3a", 0, 0, 0.8159], ["Co", "9b", 0.1644, 0.8356, 0.4023], ["Co", "9b", 0.1717, 0.8283, 0.8932]], "relaxed_in": "r²SCAN", "starting_structure": "a calculated one from the Alexandria database"}, "ground_state": {"method": "r²SCAN", "program": "our DFT code", "energy_above_hull_meV_per_atom": 106, "magnetic_order": "ferromagnetic"}, "notes_on_the_results": {"notes": ["Within 1.5 eV of the Fermi level the density of states, per eV and atom and averaged over about 0.1 eV, is highest (1.29) at +0.95 eV. It stays above half of that from +0.73 to +1.38 eV. Within 1.5 eV of the Fermi level it is lowest (0.61) at +1.40 eV."]}, "run_times": {"this_property": ["Our DFT code, r²SCAN single point with density of states (12 atoms, 9×9×9 k-mesh, 16×16×16 k-mesh for the density of states, spin-polarised): 99 s on 16 vCPUs (AMD EPYC)."]}}